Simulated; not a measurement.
{"formula": "C12H22N4", "space_group": "P-1", "property": "electric field gradients and quadrupole couplings", "method": {"name": "r²SCAN+rVV10", "program": "dft", "known_error": "In our tests on 74 crystals, 83 quadrupole couplings of various elements lay typically 10% from the measured ones, and within 25% four times in five, though small ones can be far off."}, "notes": ["The gradients are for atoms at rest. Vzz is the tensor's principal value of largest size. A coupling is the size of eQVzz/h, for the isotope's tabulated quadrupole moment Q (Stone, IAEA, INDC(NDS)-0833, 2021). A site's number counts its element's sites in the structure's order.", "Our tests had no ²H, and no ¹⁴N in a molecule. Where water or a CH₃, NH₃ or NH₄ group turns, a measured coupling is an average, and can be far smaller.", "The remaining notes are on the crystal's structure and ground state.", "In a crystal of molecules, the gap in r²SCAN+rVV10 was typically 35 to 45% narrower than by G₀W₀ in our tests."], "caution": "Some of these results are doubtful; see the notes after them.", "structure": {"cell": {"a": 5.226, "b": 5.84, "c": 10.442, "alpha": 88.94, "beta": 79.4, "gamma": 66.47}, "sites": [["C", "2i", 0.0795, 0.2508, 0.3014], ["C", "2i", 0.1324, 0.2646, 0.1525], ["C", "2i", 0.2089, 0.5584, 0.6291], ["C", "2i", 0.2214, 0.2009, 0.7769], ["C", "2i", 0.2477, 0.2858, 0.6379], ["C", "2i", 0.2289, 0.4648, 0.1044], ["H", "2i", 0.0647, 0.7065, 0.8815], ["H", "2i", 0.0936, 0.2528, 0.5907], ["H", "2i", 0.0933, 0.0625, 0.3234], ["H", "2i", 0.1409, 0.8273, 0.1034], ["H", "2i", 0.2442, 0.5993, 0.5263], ["H", "2i", 0.2497, 0.2732, 0.3405], ["H", "2i", 0.2992, -0.0028, 0.7748], ["H", "2i", 0.2976, 0.09, 0.1046], ["H", "2i", 0.3561, 0.2525, 0.8294], ["H", "2i", 0.3758, 0.5822, 0.6708], ["H", "2i", 0.4596, 0.1666, 0.5835], ["N", "2i", 0.0692, 0.7047, 0.1499], ["N", "2i", 0.4689, 0.3976, 0.0206]], "relaxed_in": "r²SCAN+rVV10", "starting_structure": "a measured one from the Crystallography Open Database"}, "values": {"sites": {"C1": {"Vzz_1e21_V_per_m2": 0.52, "asymmetry": 0.87}, "C2": {"Vzz_1e21_V_per_m2": -0.92, "asymmetry": 0.58}, "C3": {"Vzz_1e21_V_per_m2": -0.4, "asymmetry": 0.21}, "C4": {"Vzz_1e21_V_per_m2": 2.95, "asymmetry": 0.29}, "C5": {"Vzz_1e21_V_per_m2": -0.39, "asymmetry": 0.39}, "C6": {"Vzz_1e21_V_per_m2": -2.47, "asymmetry": 0.98}, "H1": {"Vzz_1e21_V_per_m2": 2.59, "asymmetry": 0.02, "isotope": "2H", "quadrupole_coupling_size_MHz": 0.179, "highest_NQR_line_MHz": 0.135}, "H2": {"Vzz_1e21_V_per_m2": 2.74, "asymmetry": 0.03, "isotope": "2H", "quadrupole_coupling_size_MHz": 0.189, "highest_NQR_line_MHz": 0.143}, "H3": {"Vzz_1e21_V_per_m2": 2.72, "asymmetry": 0.02, "isotope": "2H", "quadrupole_coupling_size_MHz": 0.188, "highest_NQR_line_MHz": 0.142}, "H4": {"Vzz_1e21_V_per_m2": 3.57, "asymmetry": 0.16, "isotope": "2H", "quadrupole_coupling_size_MHz": 0.247, "highest_NQR_line_MHz": 0.195}, "H5": {"Vzz_1e21_V_per_m2": 2.76, "asymmetry": 0.02, "isotope": "2H", "quadrupole_coupling_size_MHz": 0.191, "highest_NQR_line_MHz": 0.144}, "H6": {"Vzz_1e21_V_per_m2": 2.72, "asymmetry": 0.02, "isotope": "2H", "quadrupole_coupling_size_MHz": 0.188, "highest_NQR_line_MHz": 0.142}, "H7": {"Vzz_1e21_V_per_m2": 2.72, "asymmetry": 0.08, "isotope": "2H", "quadrupole_coupling_size_MHz": 0.188, "highest_NQR_line_MHz": 0.145}, "H8": {"Vzz_1e21_V_per_m2": 2.68, "asymmetry": 0.03, "isotope": "2H", "quadrupole_coupling_size_MHz": 0.185, "highest_NQR_line_MHz": 0.14}, "H9": {"Vzz_1e21_V_per_m2": 2.53, "asymmetry": 0.05, "isotope": "2H", "quadrupole_coupling_size_MHz": 0.175, "highest_NQR_line_MHz": 0.133}, "H10": {"Vzz_1e21_V_per_m2": 2.68, "asymmetry": 0.02, "isotope": "2H", "quadrupole_coupling_size_MHz": 0.185, "highest_NQR_line_MHz": 0.14}, "H11": {"Vzz_1e21_V_per_m2": 2.73, "asymmetry": 0.02, "isotope": "2H", "quadrupole_coupling_size_MHz": 0.189, "highest_NQR_line_MHz": 0.143}, "N1": {"Vzz_1e21_V_per_m2": -8.56, "asymmetry": 0.28, "Vzz_axis": "at 83° to the line to its nearest atom, an H", "isotope": "14N", "quadrupole_coupling_size_MHz": 4.23, "highest_NQR_line_MHz": 3.47}, "N2": {"Vzz_1e21_V_per_m2": 7.09, "asymmetry": 0.85, "Vzz_axis": "at 46° to its shortest bond (to C)", "isotope": "14N", "quadrupole_coupling_size_MHz": 3.5, "highest_NQR_line_MHz": 3.37}}}, "ground_state": {"method": "r²SCAN+rVV10", "program": "dft", "energy_above_hull_meV_per_atom": 122, "magnetic_order": "none"}, "notes_on_the_results": {"notes": ["By Löwdin's projections, N1's p orbital along the axis of Vzz holds 1.66 electrons, and the two across it 1.23 each on average; N2's p orbital along the axis of Vzz holds 1.02 electrons, and the two across it 1.43 each on average. These counts move charge from anions to cations, so they compare only between sites with like neighbours, and to about 0.03 electron. In our tests such counts followed large changes of a gradient, but not always those of about 10%.", "Where the asymmetry is near 1, Vzz's sign and axis say little.", "The remaining notes are on the crystal's structure and ground state.", "Its volume ends 9% smaller than in the measured structure from which it began. The calculation leaves out thermal and zero-point expansion."]}, "run_times": {"this_property": ["r²SCAN+rVV10 single point with electric field gradients (38 atoms, 147 k-points): 11 s on 16 vCPUs (AMD EPYC).", "r²SCAN+rVV10 single point (38 atoms, 147 k-points): 14 s on 16 vCPUs (AMD EPYC).", "Together these used 6.7 vCPU-minutes."]}}